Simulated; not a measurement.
{"formula": "Sr3AlSb3", "space_group": "Cmce", "property": "point defect", "of": {"defect": "interstitial Sr"}, "method": {"name": "HSE06 supercell at one k-point, with the atoms held where r²SCAN+rVV10 left them after a search in PBEsol, and corrected for its size", "program": "VASP 6.6.1, with our DFT code for the band gap and the permittivities, and pydefect 0.10.1 for the correction", "known_error": "This sort of defect wasn't checked systematically, but donors' levels deeper than 0.1 eV were 0.3 eV from measured ones on average, and anion vacancies' 0.5 eV."}, "notes": ["Only a few of its possible places were calculated, so a lower one may have been missed. Only the nearest neighbours are listed, so longer bonds may be left out.", "A shallow level's depth isn't the hybrid's own, since the model takes its mass and permittivity from the study in r²SCAN.", "The remaining notes are on the crystal's structure and ground state.", "Without spin–orbit coupling, a narrow gap in r²SCAN+rVV10 of a compound of Sb, Te, Hg or Tl can be too wide as well as too narrow.", "With spin–orbit coupling a gap in r²SCAN+rVV10 is usually too narrow, so it needn't be nearer the real one than the gap without."], "caution": "Some of these results are doubtful; see the notes after them.", "structure": {"cell": {"a": 20.421, "b": 6.906, "c": 13.524}, "sites": [["Sr", "8f", 0, 0.1888, 0.1466], ["Sr", "16g", 0.1758, 0.1968, 0.8703], ["Al", "8d", 0.4138, 0, 0], ["Sb", "8f", 0, 0.2125, 0.3929], ["Sb", "16g", 0.1605, 0.2115, 0.6223]], "relaxed_in": "r²SCAN+rVV10", "starting_structure": "a calculated one from the Materials Project"}, "values": {"host_band_gap_eV": 1.02, "stable_charges": [2, 1, 0], "further_charges_may_be_stable": true, "transition_levels": [{"charges": "+2/+1", "above_valence_band_eV": 0.92, "below_conduction_band_eV": 0.1, "kind": "shallow donor"}, {"charges": "+1/0", "above_valence_band_eV": 1.0, "below_conduction_band_eV": 0.03, "kind": "shallow donor"}]}, "ground_state": {"method": "r²SCAN+rVV10", "program": "our DFT code", "energy_above_hull_meV_per_atom": 0, "magnetic_order": "none"}, "notes_on_the_results": {"notes": ["Charges from +2 to 0 were calculated, in a supercell of 56 atoms whose images lie 10.8 Å apart. There, at one k-point, VASP relaxed five defect structures with PBEsol, and then, with r²SCAN+rVV10, the best at each charge that the defect held. A relaxation stops, often at its first step in the second functional, once it is predicted to gain under 4 meV more in the first or 8 meV in the second, and that gain is counted. One that runs out of steps may have up to 50 meV left. The size correction (after Kumagai and Oba) uses a static permittivity of 15.0 to 16.7 by axis.", "VASP then ran HSE06 on three of the defect's structures and on the perfect cell, with the atoms held. Those are the states that were stable in r²SCAN or might become so, and the hybrid hasn't tested any other charge. The valence-band top is the perfect cell's highest level, moved by r²SCAN's step from its k-point to the true top, and the gap of 1.0 eV is HSE06's by our DFT code. These values leave out spin–orbit coupling, which narrows the ground state's gap by 0.18 eV.", "As the Fermi level rises through the gap, the defect's charge goes from +2 to +1, then 0. (+2/+1) is shallow: no deeper state of its electron was found, and a hydrogen-like model with a calculated band mass of 0.46 free-electron masses binds it by roughly 0.1 eV. (+1/0) is shallow: no deeper state of its electron was found, and a hydrogen-like model with a calculated band mass of 0.46 free-electron masses binds it by roughly 0.025 eV. No negative state was found to be stable in the gap.", "Counting from the valence-band top, the study from r²SCAN+rVV10's energies, in the same gap, has (+2/+1) at 0.86 eV; (+1/0) not settled.", "At a charge of +2, it has 4 Sb at 3.05 to 3.09 Å, 4 Sr at 3.35 to 3.39 Å and 2 Al at 3.42 Å.", "No run was made at a negative charge, since the search stops where PBEsol shows no level of the defect's own for more electrons, so such a state isn't ruled out.", "The remaining notes are on the crystal's structure and ground state.", "The ground state's band edges weren't searched for again with spin–orbit coupling, so its gap with that may be too wide."]}, "run_times": {"this_property": ["Our DFT code, r²SCAN single point (28 atoms, 12 k-points): 20 s on 4 vCPUs (Intel Xeon).", "Our DFT code, r²SCAN single point (28 atoms, 48 k-points): 72 s on 16 vCPUs (Intel Xeon).", "Our DFT code, r²SCAN single point with band energies, 3 runs (28 atoms): from 20 s (45 k-points, bands at 4 k-points) to 64 s (45 k-points, bands at 49 k-points) on 16 vCPUs (Intel Xeon), summing to 1.9 min.", "Our DFT code, HSE06 single point (28 atoms, 6 k-points): 78 s on 32 vCPUs (Intel Xeon).", "Our DFT code, r²SCAN DFPT Γ-point phonons, permittivity and Born charges with their ground state (28 atoms, 45 k-points, 128-point k-mesh for the field's response in a reduced basis): 33 min on 32 vCPUs (Intel Xeon).", "pydefect, finite-size charge corrections, 7 runs: 2 to 3 s each on 4 vCPUs (AMD EPYC), summing to 18 s.", "Its runs, timed or not, include those on the perfect crystal, and the semilocal search for the defect's structures."]}}